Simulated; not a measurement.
{"material": "amorphous Zn₀.₆Y₀.₄O₁.₂ on monolayer WS₂", "family": "amorphous insulators on monolayer channels", "design": {"channel": "WS2", "host": "Zn", "guest": "Y", "share": 0.4, "nitrogen": 0}, "what": "one cell of amorphous Zn₀.₆Y₀.₄O₁.₂", "formula": "Y22Zn33O66", "method": "Quenched from the melt with the learned potential PET-MAD, which also gave the vibrations, and relaxed with its cell in r²SCAN (our DFT code). The gap with vibrations is from one snapshot, so its difference from the gap at rest is noisy. A gap is at Γ. It passes over one filled level for every 20 anions, and up to as many empty ones that are spread over fewer than ten atoms. The optical permittivity is from r²SCAN in VASP.", "check_against_measurements": {"summary": "This method failed its check, against 20 barriers for holes by photoemission on MoS₂ and WS₂ of one or more layers. A change of insulator was 1.31 eV off (root mean square), where 0.5 was allowed and predicting no change gives 1.28. The values were 1.0 eV off, and the worst, one each of TiO₂ and ZnO, 2.5 eV. Three changes of channel on silica were 0.95 eV off, against 0.57. Six conduction edges by internal photoemission were from 0.4 eV too low to 1.4 eV too high. These figures are from before hydrogen was tethered to the anions in the melt. The channel's gap, which the barrier for electrons subtracts, is unchecked, as are the density, the permittivity and the bonds.", "properties": {}}, "caveats": ["By our own rule, a cell is partly crystallised if its cations' strongest Bragg peak is over half a perfect crystal's. Glassy ones have 0.15 to 0.4 of it, and some lie between.", "The hybrid's gaps of these glasses can miss those of real films by about 2 eV either way. Silica's is 9.9 eV against a measured 8.9 (Afanas'ev and Stesmans, 2000)."], "quench_ps": 13.8, "partly_crystallised": false, "density_g_cm3": 5.071, "optical_permittivity_zz": 3.835, "gap_ev": {"r2scan": 2.5, "hse06": 3.637, "dielectric_dependent_pbe0": 4.469, "dielectric_dependent_pbe0_with_vibrations": 4.29}, "cations": {"Y": {"anions_around": 6.136, "median_bond_angstrom": 2.285}, "Zn": {"anions_around": 3.879, "median_bond_angstrom": 1.981}}, "largest_force_left_ev_angstrom": 0.034, "structure_from_learned_potential": {"lattice_angstrom": [[11.902, 0.0, 0.0], [0.0, 11.902, 0.0], [0.0, 0.0, 11.902]], "sites_fractional": [["Y", 0.264, 0.5082, 0.3766], ["Zn", 0.8218, 0.2214, 0.8375], ["O", 0.2972, 0.5017, 0.7612], ["Y", 0.9417, 0.8786, 0.4361], ["O", 0.5925, 0.4378, 0.17], ["O", 0.8271, 0.3393, 0.1549], ["O", 0.0538, 0.633, 0.6636], ["Zn", 0.0754, 0.0699, 0.5808], ["Zn", 0.2284, 0.3587, 0.7965], ["O", 0.9572, 0.4094, 0.3282], ["Zn", 0.4772, 0.1169, 0.1523], ["O", 0.7066, 0.2372, 0.7124], ["Y", 0.9071, 0.4309, 0.0072], ["O", 0.7159, 0.9958, 0.6775], ["O", 0.7183, 0.5138, 0.3999], ["O", 0.7819, 0.8846, 0.3469], ["Y", 0.5719, 0.9222, 0.5688], ["Zn", 0.0625, 0.0531, 0.8454], ["O", 0.6151, 0.9342, 0.9438], ["Zn", 0.17, 0.8683, 0.7141], ["O", 0.0663, 0.3633, 0.0822], ["O", 0.036, 0.8808, 0.8171], ["O", 0.377, 0.8376, 0.5893], ["O", 0.4939, 0.216, 0.8382], ["Zn", 0.6662, 0.7893, 0.8782], ["Zn", 0.4322, 0.4029, 0.16], ["O", 0.6664, 0.6818, 0.2286], ["O", 0.2652, 0.2537, 0.9134], ["Y", 0.7859, 0.1472, 0.5664], ["O", 0.3252, 0.2783, 0.6728], ["O", 0.106, 0.373, 0.6919], ["Y", 0.748, 0.7066, 0.3907], ["Y", 0.4342, 0.7174, 0.4487], ["Zn", 0.5904, 0.2234, 0.4234], ["O", 0.4908, 0.155, 0.3188], ["Y", 0.6694, 0.2727, 0.0864], ["O", 0.2743, 0.9567, 0.818], ["O", 0.2251, 0.8691, 0.1481], ["Zn", 0.4928, 0.8704, 0.0318], ["Zn", 0.1064, 0.0945, 0.3579], ["O", 0.1227, 0.0442, 0.9952], ["O", 0.2833, 0.3735, 0.216], ["O", 0.9763, 0.576, 0.89], ["Y", 0.9513, 0.4821, 0.7256], ["O", 0.4318, 0.5749, 0.3255], ["Y", 0.0284, 0.9689, 0.1434], ["O", 0.6711, 0.6408, 0.961], ["Zn", 0.0131, 0.6313, 0.5098], ["O", 0.4807, 0.2585, 0.0821], ["O", 0.4764, 0.0085, 0.7157], ["O", 0.8658, 0.9554, 0.0674], ["O", 0.9287, 0.3403, 0.8498], ["Zn", 0.1781, 0.4742, 0.1316], ["Zn", 0.6864, 0.5432, 0.8199], ["O", 0.9064, 0.5875, 0.1237], ["Y", 0.6206, 0.0769, 0.8102], ["O", 0.9223, 0.1054, 0.7708], ["O", 0.058, 0.9449, 0.3187], ["O", 0.8937, 0.3426, 0.6008], ["Y", 0.185, 0.204, 0.0757], ["Y", 0.3343, 0.1278, 0.7703], ["Y", 0.324, 0.6023, 0.9108], ["Zn", 0.1907, 0.7413, 0.2362], ["O", 0.6447, 0.067, 0.474], ["Zn", 0.9783, 0.2945, 0.214], ["Y", 0.3268, 0.2163, 0.3429], ["O", 0.5865, 0.7766, 0.7359], ["O", 0.4909, 0.9526, 0.1627], ["Zn", 0.2557, 0.9005, 0.4946], ["O", 0.5476, 0.348, 0.5148], ["O", 0.3054, 0.3536, 0.4609], ["O", 0.724, 0.159, 0.9468], ["O", 0.6964, 0.407, 0.9356], ["O", 0.5739, 0.4653, 0.7197], ["O", 0.4299, 0.4722, 0.9926], ["O", 0.108, 0.4989, 0.4909], ["O", 0.301, 0.1159, 0.1832], ["O", 0.0406, 0.804, 0.0378], ["O", 0.1112, 0.9025, 0.5703], ["Zn", 0.7569, 0.6499, 0.1059], ["Zn", 0.7129, 0.7082, 0.6469], ["O", 0.0879, 0.2101, 0.4771], ["Zn", 0.7255, 0.0212, 0.0437], ["Zn", 0.2026, 0.5641, 0.6371], ["Zn", 0.5867, 0.5466, 0.2918], ["O", 0.3939, 0.7783, 0.9512], ["O", 0.7815, 0.5584, 0.686], ["Zn", 0.7898, 0.386, 0.3173], ["Zn", 0.0479, 0.7048, 0.8111], ["O", 0.8423, 0.7869, 0.5743], ["O", 0.9214, 0.0278, 0.5435], ["O", 0.3345, 0.5813, 0.5399], ["O", 0.4941, 0.8948, 0.3906], ["O", 0.1436, 0.1276, 0.7173], ["Zn", 0.606, 0.3307, 0.8037], ["O", 0.7499, 0.2731, 0.4291], ["Zn", 0.1982, 0.2906, 0.5703], ["Zn", 0.0032, 0.3645, 0.4786], ["Y", 0.3427, 0.9438, 0.2741], ["Y", 0.4128, 0.8393, 0.766], ["O", 0.2642, 0.0516, 0.4132], ["O", 0.1904, 0.5937, 0.024], ["Zn", 0.0355, 0.6442, 0.0347], ["O", 0.6648, 0.1072, 0.1676], ["Y", 0.207, 0.8624, 0.9643], ["O", 0.2195, 0.7355, 0.8107], ["Y", 0.7086, 0.4165, 0.5643], ["Y", 0.6335, 0.9866, 0.305], ["Zn", 0.9081, 0.8506, 0.9546], ["Y", 0.8782, 0.9156, 0.7034], ["O", 0.9422, 0.6868, 0.3828], ["O", 0.1415, 0.5908, 0.2514], ["O", 0.6121, 0.7321, 0.5118], ["O", 0.0558, 0.1546, 0.2099], ["O", 0.2769, 0.789, 0.3685], ["Y", 0.4192, 0.4251, 0.6127], ["Zn", 0.9784, 0.5652, 0.2765], ["O", 0.82, 0.8016, 0.836], ["Zn", 0.0093, 0.2435, 0.7216], ["Zn", 0.5872, 0.5117, 0.0209], ["Zn", 0.4162, 0.313, 0.9446]]}, "structure_after_r2scan": {"lattice_angstrom": [[12.025, 0.14, -0.181], [0.14, 11.685, -0.057], [-0.181, -0.057, 12.052]], "sites_fractional": [["Y", 0.2669, 0.5093, 0.3772], ["Zn", 0.8213, 0.2212, 0.8414], ["O", 0.2967, 0.4999, 0.76], ["Y", 0.9402, 0.88, 0.4347], ["O", 0.5942, 0.4391, 0.1694], ["O", 0.8287, 0.3406, 0.1545], ["O", 0.0525, 0.6295, 0.6643], ["Zn", 0.072, 0.0713, 0.5809], ["Zn", 0.226, 0.3572, 0.7919], ["O", 0.9546, 0.4094, 0.3303], ["Zn", 0.4769, 0.1155, 0.148], ["O", 0.7063, 0.2389, 0.7149], ["Y", 0.9033, 0.4329, 0.0067], ["O", 0.7127, 0.9948, 0.6765], ["O", 0.7164, 0.5142, 0.4039], ["O", 0.7778, 0.8858, 0.3528], ["Y", 0.5656, 0.9277, 0.5677], ["Zn", 0.0602, 0.0511, 0.8436], ["O", 0.6133, 0.9361, 0.9463], ["Zn", 0.1707, 0.872, 0.7127], ["O", 0.0653, 0.3667, 0.0829], ["O", 0.0379, 0.8791, 0.8095], ["O", 0.379, 0.8394, 0.5874], ["O", 0.4944, 0.2195, 0.8338], ["Zn", 0.6686, 0.7909, 0.8809], ["Zn", 0.435, 0.4035, 0.1571], ["O", 0.6694, 0.6829, 0.2329], ["O", 0.2671, 0.2558, 0.9123], ["Y", 0.7806, 0.1471, 0.5696], ["O", 0.3179, 0.2746, 0.6686], ["O", 0.1003, 0.371, 0.6909], ["Y", 0.7482, 0.7068, 0.3989], ["Y", 0.4365, 0.7153, 0.4521], ["Zn", 0.5875, 0.2277, 0.4214], ["O", 0.4907, 0.1564, 0.3144], ["Y", 0.6724, 0.2706, 0.0879], ["O", 0.2778, 0.9553, 0.8193], ["O", 0.2205, 0.8692, 0.1485], ["Zn", 0.4974, 0.8669, 0.0309], ["Zn", 0.1051, 0.0946, 0.3572], ["O", 0.1213, 0.0452, 0.9926], ["O", 0.289, 0.3751, 0.2139], ["O", 0.9795, 0.5778, 0.8912], ["Y", 0.9481, 0.4843, 0.7293], ["O", 0.4343, 0.5711, 0.3286], ["Y", 0.0325, 0.9693, 0.1404], ["O", 0.6739, 0.6436, 0.9674], ["Zn", 0.0129, 0.6272, 0.511], ["O", 0.4854, 0.2572, 0.0786], ["O", 0.476, 0.0069, 0.7191], ["O", 0.8678, 0.9487, 0.0699], ["O", 0.9281, 0.3404, 0.8509], ["Zn", 0.1799, 0.4756, 0.1311], ["Zn", 0.6807, 0.5484, 0.8221], ["O", 0.9095, 0.592, 0.1222], ["Y", 0.6216, 0.0763, 0.8106], ["O", 0.9195, 0.1058, 0.7695], ["O", 0.0482, 0.9459, 0.3166], ["O", 0.8889, 0.3475, 0.5999], ["Y", 0.1857, 0.2057, 0.0702], ["Y", 0.3331, 0.1269, 0.7709], ["Y", 0.3233, 0.6005, 0.9113], ["Zn", 0.1897, 0.7402, 0.2353], ["O", 0.6386, 0.0695, 0.4761], ["Zn", 0.9813, 0.2974, 0.2121], ["Y", 0.3261, 0.2157, 0.3343], ["O", 0.5864, 0.7688, 0.7414], ["O", 0.4922, 0.9483, 0.1629], ["Zn", 0.256, 0.9006, 0.4888], ["O", 0.5471, 0.3484, 0.5203], ["O", 0.3045, 0.3491, 0.4577], ["O", 0.7269, 0.1567, 0.948], ["O", 0.6978, 0.4081, 0.9375], ["O", 0.5693, 0.4701, 0.7231], ["O", 0.4346, 0.4739, 0.9943], ["O", 0.1126, 0.4949, 0.4904], ["O", 0.3054, 0.1135, 0.1742], ["O", 0.046, 0.8053, 0.028], ["O", 0.1178, 0.9042, 0.5659], ["Zn", 0.7592, 0.6548, 0.1135], ["Zn", 0.7134, 0.7115, 0.6504], ["O", 0.0829, 0.2078, 0.4788], ["Zn", 0.7275, 0.0178, 0.0474], ["Zn", 0.2021, 0.5629, 0.6344], ["Zn", 0.5875, 0.5489, 0.291], ["O", 0.3955, 0.7767, 0.9503], ["O", 0.7765, 0.5582, 0.6929], ["Zn", 0.7905, 0.3841, 0.3203], ["Zn", 0.0551, 0.7026, 0.8117], ["O", 0.8428, 0.7824, 0.5732], ["O", 0.9183, 0.0263, 0.5479], ["O", 0.3353, 0.5803, 0.5412], ["O", 0.4928, 0.8941, 0.3896], ["O", 0.1399, 0.1233, 0.7206], ["Zn", 0.6075, 0.3336, 0.806], ["O", 0.7465, 0.2726, 0.4294], ["Zn", 0.1939, 0.297, 0.5632], ["Zn", 0.9961, 0.3645, 0.4812], ["Y", 0.3459, 0.9404, 0.27], ["Y", 0.4151, 0.8353, 0.7645], ["O", 0.2643, 0.0507, 0.4018], ["O", 0.1959, 0.5963, 0.0265], ["Zn", 0.0389, 0.643, 0.0353], ["O", 0.6664, 0.1042, 0.1694], ["Y", 0.2106, 0.8631, 0.9632], ["O", 0.2204, 0.7345, 0.8097], ["Y", 0.7058, 0.42, 0.5668], ["Y", 0.6299, 0.9873, 0.3069], ["Zn", 0.9087, 0.8467, 0.9527], ["Y", 0.8773, 0.9139, 0.7016], ["O", 0.9394, 0.6849, 0.3852], ["O", 0.1391, 0.5899, 0.2523], ["O", 0.6128, 0.7368, 0.516], ["O", 0.0662, 0.1574, 0.2075], ["O", 0.2804, 0.7858, 0.3651], ["Y", 0.4177, 0.4205, 0.6172], ["Zn", 0.9786, 0.5654, 0.2755], ["O", 0.8174, 0.807, 0.8342], ["Zn", 0.0081, 0.2422, 0.7253], ["Zn", 0.5904, 0.5141, 0.0228], ["Zn", 0.4187, 0.3132, 0.9425]]}, "run_times": ["r²SCAN and HSE06 on the channel in our DFT code, 2 runs (3 to 12 atoms): 22 to 28 s each on 16 vCPUs (AMD EPYC, Intel Xeon).", "melt, quench and vibrations of the glass with PET-MAD, 6 runs (121 atoms): 2,053 to 3,051 s each on 4 vCPUs (AMD EPYC).", "r²SCAN relaxation of the glass in our DFT code, 6 runs (121 atoms): 161 to 612 s each on 16 vCPUs (AMD EPYC).", "levels of the glass in our DFT code, once with HSE06 and twice with dielectric-dependent PBE0, 6 runs (121 atoms): 383 to 697 s each on 16 vCPUs (AMD EPYC, Intel Xeon).", "melt and quench of the film with PET-MAD, 16 runs (144 atoms): 1,755 to 3,097 s each on 4 vCPUs (AMD EPYC, Intel Xeon).", "relaxation of the sheet on the film with PET-MAD and D3, 16 runs (180 atoms): 437 to 647 s each on 4 vCPUs (AMD EPYC, Intel Xeon).", "r²SCAN+rVV10 relaxation of the stack in our DFT code, 16 runs (180 atoms): 72 to 144 s each on 16 vCPUs (AMD EPYC, Intel Xeon)."]}